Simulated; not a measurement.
{"formula": "AcI2F", "space_group": "R3m", "property": "relaxed structure and formation energy", "method": {"name": "r²SCAN+rVV10", "program": "our DFT code", "known_error": "On layered crystals in our tests, it missed measured formation enthalpies by 0.08 eV per atom and volumes by 1.9% on average."}, "notes": ["A learned potential took the relaxation's first steps, and DFT finished it. No distortion of lower symmetry was looked for, except any that an order of spins or orbitals brings, so the crystal may be unstable against one.", "The values with spin–orbit coupling rest on a further run, with no atom moved. All the others leave it out. In our tests on six compounds, our DFT code and VASP differed by 0.01 eV per atom on average in the coupling's effect on the formation energy.", "The hull is built from a list of measured and predicted phases of these elements, in the same method. Most of those were relaxed by a learned potential and then loosely by DFT, which in a few left the potential's cell as it was.", "A label such as I1 counts that element's sites, in the structure's order.", "The formation energy is relative to fcc Ac, solid I₂ and F₂ molecules.", "Actinium has no stable isotope, so this crystal is radioactive.", "The gap of a halide in r²SCAN+rVV10 is typically 25 to 35% too narrow, by our tests.", "With spin–orbit coupling a gap in r²SCAN+rVV10 is usually too narrow, so it needn't be nearer the real one than the gap without."], "values": {"formation_energy_eV_per_atom": -2.799, "energy_above_hull_meV_per_atom": 0, "cohesive_energy_eV_per_atom": 4.71, "band_gap_eV": 3.76, "gap_is_direct": false, "least_direct_gap_eV": 3.81, "density_g_per_cm3": 6.18, "volume_Å3_per_atom": 33.59, "magnetic_order": "none", "formation_energy_with_spin_orbit_eV_per_atom": -2.783, "band_gap_with_spin_orbit_eV": 3.42, "least_direct_gap_with_spin_orbit_eV": 3.47, "dimensions_of_bonding": 2, "is_polar": true, "nearest_neighbours_Å": {"Ac–F": 2.55, "Ac–I": 3.41}, "neighbours": {"Ac": "3 F at 2.55 Å and 6 I (3 at 3.41 and 3 at 3.42 Å) [AcF₃I₆ tricapped trigonal prism]", "I1": "3 Ac at 3.41 Å", "I2": "3 Ac at 3.42 Å", "F": "3 Ac at 2.55 Å"}, "lowest_mixture_of_other_formulas": [{"formula": "AcI3", "space_group": "P6_3/m", "share_of_atoms": 0.5, "formation_energy_eV_per_atom": -1.845, "structure_is_by_analogy": true}, {"formula": "AcIF2", "space_group": "P-3m1", "share_of_atoms": 0.5, "formation_energy_eV_per_atom": -3.731, "structure_is_by_analogy": true}], "energy_above_that_mixture_meV_per_atom": -11}, "structure": {"cell": {"a": 4.422, "c": 23.801}, "sites": [["Ac", "3a", 0, 0, 0], ["I", "3a", 0, 0, 0.238], ["I", "3a", 0, 0, 0.4287], ["F", "3a", 0, 0, 0.6667]], "relaxed_in": "r²SCAN+rVV10", "before_relaxation": {"source": "a calculated one from the Alexandria database", "space_group": "Cm", "cell": {"a": 7.734, "b": 4.464, "c": 8.964, "beta": 106.02}, "sites": [["Ac", "2a", 0, 0, 0], ["I", "2a", 0.2491, 0, 0.7361], ["I", "2a", 0.4178, 0, 0.2639], ["F", "2a", 0.6665, 0, 0]]}}, "notes_on_the_results": {"notes": ["The crystal's relaxation began in space group Cm with 4 atoms in the primitive cell, and ended within 0.03 Å of the higher symmetry of space group R3m.", "Through its 6 I and 3 F, Ac shares faces with 6 Ac.", "The strongest bonds, judged by their lengths, form layers, and the shortest contact between those is I–I at 4.25 Å.", "No other structure of this formula was found to lie lower.", "No moments survive from a start with parallel spins.", "The band gap is indirect, from Γ to the zone-boundary point k = (0, 0, 1.5). The least direct gap lies at Γ. Here k is in the reciprocal axes of the conventional cell."]}, "run_times": {"relaxation_and_ground_state": ["The learned potential PET-MAD, first guess at the structure, which DFT may not use (4 atoms): 16 s on 4 vCPUs (AMD EPYC).", "Our DFT code, r²SCAN+rVV10 single point, 2 runs (4 atoms): 39 s (50 k-points) and 81 s (75 k-points, spin-polarised) on 4 vCPUs (Intel Xeon).", "Our DFT code, r²SCAN+rVV10 relaxation (4 atoms, 75 k-points, 10 steps): 83 s on 4 vCPUs (AMD EPYC).", "Our DFT code, r²SCAN+rVV10 relaxation (4 atoms, 288 k-points, 4 steps): 43 s on 16 vCPUs (Intel Xeon).", "Our DFT code, r²SCAN+rVV10 single point with band energies, 2 runs (4 atoms, 75 k-points): 11 s (bands at 10 k-points) and 22 s (bands at 132 k-points) on 4 vCPUs (AMD EPYC).", "Our DFT code, r²SCAN+rVV10+SOC single point with band energies (4 atoms, 50 k-points, bands at 12 k-points): 32 s on 4 vCPUs (AMD EPYC).", "Our DFT code, r²SCAN+rVV10+SOC single point with band energies (4 atoms, 50 k-points, with a search for the band edges over many further k-points): 33 s on 16 vCPUs (AMD EPYC).", "Together these used 39 vCPU-minutes."]}}